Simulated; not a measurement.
{"formula": "Ba2SrGeO", "space_group": "P4/mmm", "property": "plasma frequency and Fermi velocity", "method": {"name": "r²SCAN+rVV10", "program": "The DFT code and BoltzTraP2 26.3.1", "known_error": "In our tests on 28 metals, its plasma frequencies missed the measured ones by 13% in the median and were mostly too high, most of all in the magnets Fe and FeSn, at 1.7 and 2.6 times the measured."}, "caution": "Some of these results are doubtful; see the notes after them.", "structure": {"cell": {"a": 5.318, "c": 5.107}, "sites": [["Ba", "2e", 0, 0.5, 0.5], ["Sr", "1a", 0, 0, 0], ["Ge", "1c", 0.5, 0.5, 0], ["O", "1b", 0, 0, 0.5]], "relaxed_in": "r²SCAN+rVV10", "starting_structure": "a calculated one from the Alexandria database"}, "values": {"plasma_frequency_eV": null, "rms_fermi_velocity_1e5_m_per_s": null, "resistivity_times_mean_free_path_1e-16_ohm_m2": null}, "ground_state": {"method": "r²SCAN+rVV10", "program": "dft", "energy_above_hull_meV_per_atom": 78, "magnetic_order": "none"}, "notes_on_the_results": {"notes": ["BoltzTraP2 interpolated the bands from 16575 irreducible k-points. The sums over the Fermi surface are at 300 K, without spin–orbit coupling. The plasma frequency is Drude's, unscreened. All electrons are taken to have one mean free path λ, which isn't calculated. Correlations that make electrons heavier are left out. The figures below failed a check, so they are only a guide, and aren't given as values.", "The plasma frequency is 0.30 eV in the ab plane and 0.53 along c, with a root mean square of 0.39. The root-mean-square velocity is 3.54 × 10⁵ m/s. On their own k-mesh, these sums have 0.014 states per eV and atom at the Fermi level.", "The resistivity times λ is 1800 × 10⁻¹⁶ Ω m² in the ab plane and 677 along c, with a harmonic mean of 1200. A product of over 999 isn't given as a value, since it is only rough, and the k-mesh's noise can make it far too low.", "With under 0.02 states per eV and atom at the Fermi level the sums are unsure, since the k-meshes may miss or misjudge such small pockets of carriers. The valence and conduction bands overlap by next to nothing, if at all, so the number of carriers depends strongly on the temperature.", "The remaining notes are on the crystal's structure and ground state.", "The ground state's bands, in r²SCAN+rVV10, touch or overlap only slightly, and that functional can close a real gap."]}, "run_times": {"this_property": ["r²SCAN+rVV10 single point with band energies, 2 runs (5 atoms, 320 k-points): 8 s (bands at 60 k-points) and 9 s (bands at 144 k-points) on 4 vCPUs (AMD EPYC).", "r²SCAN+rVV10 single point with band energies, 18 runs (5 atoms, 320 k-points): from 4 s (bands at 320 k-points) to 42 s (bands at 2,763 k-points) on 16 vCPUs, summing to 5.5 min.", "BoltzTraP2, band interpolation and Boltzmann transport, 5 runs (5 atoms, 8 bands): from 2 s (60 irreducible k-points) to 38 s (2,197 irreducible k-points) on 4 vCPUs (AMD EPYC), summing to 54 s.", "BoltzTraP2, band interpolation and Boltzmann transport, 2 runs (5 atoms, 8 bands): 3.0 min (6,003 irreducible k-points) and 26 min (16,575 irreducible k-points) on 32 vCPUs (AMD EPYC).", "Together these used 17 vCPU-hours."]}}